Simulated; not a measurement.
{"formula": "Pd2AgCd3", "space_group": "P4/mmm", "property": "relaxed structure and formation energy", "method": {"name": "r²SCAN", "program": "dft", "known_error": "On alloys and other crystals with few anions or none in our tests, it missed measured formation enthalpies by 0.05 eV per atom and volumes by 1.5% on average. Its competing phases and elements may have used any of our builds. Put on one zero, their energies agreed within 0.13 meV per atom in nine of ten, but about one magnetic run in fifty ended in another state."}, "notes": ["A learned potential took the relaxation's first steps, and DFT finished it. No distortion of lower symmetry was looked for, except any that an order of spins or orbitals brings, so the crystal may be unstable against one.", "The hull is built from a list of measured and predicted phases of these elements, in the same method. Most of those were relaxed by a learned potential and then loosely by DFT, which in a few left the potential's cell as it was.", "In our tests the cohesive energies of 22 transition metals missed by 0.4 eV per atom on average, and a compound carries its elements' errors in proportion.", "The states at the Fermi level are averaged over about 0.1 eV.", "A label such as Cd1 counts that element's sites, in the structure's order.", "The formation energy is relative to fcc Pd (ferromagnetic in r²SCAN, unlike the real metal; the moments lower that metal by about 10 meV per Pd atom), fcc Ag and hcp Cd.", "Our list of phases has no other structure of this formula, so none was compared."], "structure": {"cell": {"a": 3.055, "c": 11.281}, "sites": [["Pd", "2g", 0, 0, 0.3392], ["Ag", "1a", 0, 0, 0], ["Cd", "1d", 0.5, 0.5, 0.5], ["Cd", "2h", 0.5, 0.5, 0.1788]], "relaxed_in": "r²SCAN", "before_relaxation": {"source": "a calculated one from the Alexandria database", "space_group": "P4/mmm", "cell": {"a": 3.121, "c": 11.182}, "sites": [["Pd", "2g", 0, 0, 0.3392], ["Ag", "1a", 0, 0, 0], ["Cd", "1d", 0.5, 0.5, 0.5], ["Cd", "2h", 0.5, 0.5, 0.1793]]}}, "values": {"formation_energy_eV_per_atom": -0.325, "energy_above_hull_meV_per_atom": 4, "cohesive_energy_eV_per_atom": 2.71, "band_gap_eV": 0.0, "states_at_fermi_level_per_eV_per_atom": 0.32, "unenhanced_sommerfeld_coefficient_mJ_per_K2_per_mol_of_atoms": 0.74, "density_g_per_cm3": 10.38, "volume_Å3_per_atom": 17.54, "magnetic_order": "none", "dimensions_of_bonding": 3, "is_polar": false, "nearest_neighbours_Å": {"Pd–Cd": 2.82, "Ag–Cd": 2.96}, "neighbours": {"Pd": "8 Cd at 2.82 Å and 4 Pd at 3.05 Å [cuboctahedron]", "Ag": "8 Cd at 2.96 Å and 4 Ag at 3.05 Å [cuboctahedron]", "Cd1": "8 Pd at 2.82 Å and 4 Cd at 3.05 Å [cuboctahedron]", "Cd2": "4 Pd at 2.82 Å, 4 Ag at 2.96 Å and 4 Cd at 3.05 Å [cuboctahedron]"}, "shortest_distances_of_other_pairs_Å": {"Pd–Ag": 3.83}, "lowest_mixture_of_other_formulas": [{"formula": "PdCd", "space_group": "P4/mmm", "share_of_atoms": 0.518, "formation_energy_eV_per_atom": -0.46, "structure_is_from": "the Materials Project"}, {"formula": "Pd2Cd5", "space_group": "Pbam", "share_of_atoms": 0.259, "formation_energy_eV_per_atom": -0.304, "structure_is_by_analogy": true}, {"formula": "Ag3Cd", "space_group": "Pm-3m", "share_of_atoms": 0.222, "formation_energy_eV_per_atom": -0.054, "structure_is_from": "the Materials Project"}], "energy_above_that_mixture_meV_per_atom": 4}, "notes_on_the_results": {"notes": ["No lower state came from starting with parallel spins."]}, "run_times": {"relaxation_and_ground_state": ["The learned potential PET-MAD, first guess at the structure, which DFT may not use (6 atoms): 18 s on 4 vCPUs (AMD EPYC).", "r²SCAN single point, 5 runs (6 atoms): from 10 s (288 k-points, light settings) to 18 s (768 k-points) on 4 vCPUs (Intel Xeon), summing to 69 s.", "r²SCAN relaxation (6 atoms, 392 k-points, 5 steps): 25 s on 4 vCPUs (Intel Xeon).", "r²SCAN relaxation (6 atoms, 768 k-points, 5 steps): 8 s on 16 vCPUs (Intel Xeon).", "r²SCAN single point with band energies (6 atoms, 486 k-points, bands at 196 k-points): 27 s on 4 vCPUs (Intel Xeon).", "Together these used 11 vCPU-minutes."]}}